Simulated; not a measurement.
{"formula": "Ni31Si12", "space_group": "P321", "property": "relaxed structure and ground state", "method": {"name": "r²SCAN", "program": "dft", "in_general": "The crystal is relaxed with density functional theory in a plane-wave PAW code, using r²SCAN, a meta-GGA functional, with spin. DFT starts from a learned potential's guess (PET-MAD or PET-OMat) where that lies near the starting structure, and from the starting structure too where the guess goes far. A few collinear magnetic orders are tried wherever a moment survives, and the relaxation keeps the starting symmetry unless such an order lowers it. All this is at 0 K, for perfectly ordered crystals, without zero-point energy, spin–orbit coupling, a Hubbard U or long-range dispersion forces."}, "structure": {"cell": {"a": 6.596, "c": 12.156}, "sites": [["Ni", "1a", 0, 0, 0], ["Ni", "2c", 0, 0, 0.4028], ["Ni", "2d", "1/3", "2/3", 0.0669], ["Ni", "2d", "1/3", "2/3", 0.573], ["Ni", "6g", 0.0335, 0.3577, 0.1949], ["Ni", "6g", 0.0364, 0.7022, 0.6979], ["Ni", "6g", 0.0604, 0.6921, 0.9036], ["Ni", "6g", 0.0792, 0.4127, 0.4047], ["Si", "2c", 0, 0, 0.207], ["Si", "2d", "1/3", "2/3", 0.2734], ["Si", "2d", "1/3", "2/3", 0.7748], ["Si", "3e", 0.3509, 0, 0], ["Si", "3f", 0.682, 0, 0.5]], "relaxed_in": "r²SCAN", "starting_structure": "a measured one from the Crystallography Open Database", "before_relaxation": {"space_group": "P321", "cell": {"a": 6.671, "c": 12.288}, "sites": [["Ni", "1a", 0, 0, 0], ["Ni", "2c", 0, 0, 0.4049], ["Ni", "2d", "1/3", "2/3", 0.0667], ["Ni", "2d", "1/3", "2/3", 0.5717], ["Ni", "6g", 0.034, 0.358, 0.1935], ["Ni", "6g", 0.038, 0.702, 0.6983], ["Ni", "6g", 0.064, 0.691, 0.9046], ["Ni", "6g", 0.079, 0.413, 0.4036], ["Si", "2c", 0, 0, 0.213], ["Si", "2d", "1/3", "2/3", 0.274], ["Si", "2d", "1/3", "2/3", 0.775], ["Si", "3e", 0.349, 0, 0], ["Si", "3f", 0.682, 0, 0.5]]}}, "values": {"volume_Å3_per_atom": 10.65, "density_g_per_cm3": 7.82, "formation_energy_eV_per_atom": -0.466, "cohesive_energy_eV_per_atom": 5.12, "band_gap_eV": 0.0, "magnetic_order": "none"}, "measured": ["Measured at an unlisted temperature: a = 6.671 Å and c = 12.288 Å (Frank and Schubert, Acta Crystallographica B 27, 916, 1971; COD 2106046). The relaxed volume is 3.3% smaller. In the measured cell, the relaxed fractional coordinates put every atom within 0.08 Å of its measured place."], "notes_on_the_results": {"notes": ["Relaxed Ni₃₁Si₁₂: space group P321, 43 atoms in the primitive cell, 10.65 Å³ per atom, 7.82 g/cm³", "Neighbours: Ni1 has 5 Si (3 at 2.31 and 2 at 2.52 Å) and 6 Ni at 2.54 Å. Ni2 has 7 Ni (1 at 2.36, 3 at 2.43 and 3 at 2.50 Å) and 4 Si (1 at 2.38 and 3 at 2.41 Å). Ni3 has 4 Si (3 at 2.29 and 1 at 2.51 Å) and 9 Ni (3 at 2.52, 3 at 2.54 and 3 at 2.74 Å). Ni4 has 4 Si (3 at 2.42 and 1 at 2.45 Å) and 9 Ni (3 at 2.52, 3 at 2.58 and 3 at 2.64 Å). Ni5 has 4 Si at 2.22 to 2.38 Å and 8 Ni at 2.44 to 2.67 Å [anticuboctahedron]. Ni6 has 4 Si at 2.29 to 2.46 Å and 9 Ni at 2.43 to 2.78 Å. Ni7 has 5 Si at 2.30 to 2.84 Å and 8 Ni at 2.44 to 2.74 Å. Ni8 has 3 Si (1 at 2.28, 1 at 2.31 and 1 at 2.39 Å) and 8 Ni at 2.49 to 2.78 Å. Si1 has 11 Ni at 2.26 to 2.63 Å. Si2 has 10 Ni at 2.22 to 2.51 Å. Si3 and Si5 have 10 Ni at 2.28 to 2.45 Å. Si4 has 11 Ni (9 at 2.29 to 2.39 and 2 at 2.84 Å). The shortest Si–Si distance is 3.42 Å.", "Formation energy: −0.466 eV per atom, from ferromagnetic fcc Ni (space group Fm-3m) and Si (space group Fd-3m).", "Magnetism: no moments. No lower state came from starting with parallel or opposed spins.", "Band gap (r²SCAN): none, so it is a metal. The density of states at the Fermi level, averaged over about 0.1 eV, is 0.57 per eV per atom."]}, "run_times": {"this_calculation": ["The learned potential PET-OMat, first guess at the structure, which DFT may not use (43 atoms): 7 s on 4 vCPUs (AMD EPYC).", "r²SCAN single point, 17 runs: from 20 s (43 atoms, 81 k-points, light settings) to 3.1 min (86 atoms, 54 k-points, spin-polarised, light settings) on 16 vCPUs, summing to 19 min.", "r²SCAN relaxation (43 atoms, 108 k-points, 5 steps): 49 s on 16 vCPUs (Intel Xeon).", "r²SCAN single point with band energies (43 atoms, 144 k-points, bands at 69 k-points): 1.8 min on 16 vCPUs (AMD EPYC).", "Together these used 5.7 vCPU-hours."]}}